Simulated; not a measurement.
{"formula": "Dy2FeC4", "space_group": "Ibam", "property": "magnetic moments under pressure", "method": {"name": "r²SCAN, from cells of slightly less and more volume with the shape and atoms relaxed, at 0 K", "program": "our DFT code", "known_error": "In our tests of r²SCAN on three strongly magnetic metals, the net moment's fall with pressure was within 12% of the measured one in two of them, but three times too small in YFe₂, and in 29 crystals whose d ln m/d ln V was 1 or more, another meta-GGA found no magnetic order in half, and typically differed by a factor of two in the rest; none of those tests used our PAW files with 4f in the core."}, "notes": ["The remaining notes are on the crystal's structure and ground state.", "Dy is calculated as trivalent, with its 4f electrons held in the core, so their moment and levels are left out. Its PAW file is pslibrary's, regenerated with an added f projector that was set by agreement with VASP."], "caution": "The crystal's structure or ground state is in some doubt; see the notes after the results.", "structure": {"cell": {"a": 7.446, "b": 9.61, "c": 5.005}, "sites": [["Dy", "8j", 0.1577, 0.3557, 0], ["Fe", "4a", 0, 0, 0.25], ["C", "8j", 0.1628, 0.6284, 0], ["C", "8j", 0.1655, 0.0778, 0]], "relaxed_in": "r²SCAN", "starting_structure": "a calculated one from the Materials Project"}, "values": {"log_moment_slope_with_log_volume": 3.49, "hydrostatic_bulk_modulus_GPa": 153}, "ground_state": {"method": "r²SCAN", "program": "our DFT code", "energy_above_hull_meV_per_atom": 0, "magnetic_order_without_4f_moments": "antiferromagnetic"}, "notes_on_the_results": {"notes": ["With 2% less and more volume (steps of 0.02 in ln V), and the shape and atoms relaxed, in the same magnetic order, the pressure changes by +3.20 and −2.91 GPa, which is a bulk modulus of 153 GPa. Each 1% of volume changes a by 0.20%, b by 0.50% and c by 0.30%.", "The integral of the spin density's size, which is 0.13 μB per atom, changes by −6.88% when squeezed and by +7.07% when stretched, so d ln m/d ln V is 3.49.", "The remaining notes are on the crystal's structure and ground state.", "DFT often gives a metal weak moments, outside its 4f shells, that the real one lacks, so this one's may not be real."]}, "run_times": {"this_property": ["Our DFT code, r²SCAN relaxation in a fixed cell, 9 runs (28 atoms, 240 k-points, spin-polarised): from 52 s (2 steps) to 1.9 min (5 steps) on 16 vCPUs (AMD EPYC), summing to 12 min."]}}